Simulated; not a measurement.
{"guest": "Cl", "face": "C54-TiSi₂(131)", "about": "Cl in place of Ti, from the face inwards. That bears on whether it gathers at the face of a growing film of TiSi2, or is buried in it. The face was cut from the crystal with a = 4.81, b = 8.27, c = 8.54 Å, with Si and Ti outermost.", "method": "Plane-wave PAW DFT in VASP 6.6.1, with its usual datasets at 450 eV. rev-vdW-DF2 made the structures, from the proposals of the learned potential PET-MAD. RPBE, BEEF-vdW and r²SCAN+rVV10 are single points on those, with all lengths scaled to each one's own lattice. The face is an ideal one, in a small cell with no other defect, and energies are electronic unless they say otherwise. The slab is Ti20Si40, 9.8 Å thick with its lowest 18 atoms held, in a cell of 0.74 nm² by 23.3 Å. Its k-mesh is 3×2 shifted for structures and 4×4 shifted for energies, which are extrapolated from a Gaussian smearing of 0.2 eV, and have a dipole correction. The slab's runs have no spin, and each state was tested for a magnet from one start in rev-vdW-DF2. Against rev-vdW-DF2's, lengths are +0.7% in RPBE, -0.1% in BEEF-vdW, -0.4% in r²SCAN+rVV10. The guest is counted from HCl less ½ H2, in the gas, and the atom that it replaces from solid Ti, which needn't be in equilibrium with this compound.", "search": "One Ti atom was replaced in each of 4 of its planes. At each site, PET-MAD relaxed 32 starts up to 1.5 Å off the site, and DFT the lowest one or two that stayed within 2.4 Å of it and left the other atoms on theirs. Any structure in which whole planes of the film had slid was set aside, even if lower, since these values are for the unfaulted film. The guest may be lower between the atoms, on top of the face, or where a neighbour has filled the site, none of which is sought here, and nor is any barrier.", "known_errors": ["Our check against measurements, mostly quoted ones, had only lone atoms in pure metals, with no halogen and only two on a lattice site. It added the interstitials' zero-point energies. For the deepest H's energy against the enthalpy of solution in the bulk, in 14 cases (H), rev-vdW-DF2 was off by a mean 0.11 eV (24% of their mean size), and by 21% in the changes between them, which met our mark. The first figure is 42% in RPBE, 52% in BEEF-vdW and 23% in r²SCAN+rVV10. For the face's state against the deepest, beside the enthalpy of segregation, in 15 cases (C, S, Si and H), rev-vdW-DF2 was off by a mean 0.29 eV (23% of their mean size), and by 56% in the changes between them, which missed our mark. The first figure is 25% in RPBE, 25% in BEEF-vdW and 30% in r²SCAN+rVV10. Those on a lattice site were off by 0.70 eV (50%) and 0.75 eV (79%), against measurements that we had marked beforehand as weak.", "In random samples, the differences between a case's states and tops moved by a mean 0.01 eV (1% of their mean size) and at most 0.10 eV, in 174 cases, with two more k-points each way in rev-vdW-DF2. Lone atoms' formation energies then moved by a mean 0.01 eV (1% of their mean size) and at most 0.14 eV, in 171 cases. The Bader charges' grid wasn't tested.", "Our DFT code, a second code with its own datasets, differed on the energies between states and tops by a mean 0.02 eV (1% of their mean size) and at most 0.14 eV, in 122 cases, and in r²SCAN+rVV10 by a mean 0.02 eV (1% of their mean size) and at most 0.15 eV, in 122 cases. It didn't repeat the formation energies.", "On lattice sites, a larger slab moved those differences in rev-vdW-DF2 by a mean 0.11 eV (13% of their mean size) and at most 0.53 eV, in 18 cases, and the formation energies by a mean 0.09 eV (5% of their mean size) and at most 0.59 eV, in 20 cases.", "Between the atoms, a larger slab moved those differences in rev-vdW-DF2 by a mean 0.08 eV (4% of their mean size) and at most 0.37 eV, in 9 cases, and the formation energies by a mean 0.05 eV (4% of their mean size) and at most 0.20 eV, in 9 cases.", "With three times the starts, on the same potential, 1 of 119 states and 1 of 15 tops were new or over 0.05 eV lower."], "sites": [{"site_under_the_outermost_atoms_Å": 0.0, "the_guest_lies": "beside or over the vacancy, rather than in it", "formation_energy_eV": {"rev-vdW-DF2": 0.42, "RPBE": 0.92, "BEEF-vdW": 0.65, "r²SCAN+rVV10": 0.64, "range": "0.50 eV, 76% of their mean size", "signs": "agree"}, "energy_over_that_at_4.6_Å_eV": {"rev-vdW-DF2": -4.55, "RPBE": -4.63, "BEEF-vdW": -4.81, "r²SCAN+rVV10": -4.78, "range": "0.26 eV, 6% of their mean size", "signs": "agree"}, "in_rev-vdW-DF2": {"move_off_the_site_Å": 1.96, "height_over_the_clean_face's_outermost_atoms_Å": 1.25, "nearest_neighbours_Å": {"Si": [2.29], "Ti": [2.61]}, "bader_charge_e": -0.69, "largest_move_of_a_film_atom_Å": 0.22, "it_and_its_neighbours_Å": "Cl 0.00 0.00 1.25; Si 1.02 1.00 -0.55; Ti -1.67 0.97 -0.50"}}, {"site_under_the_outermost_atoms_Å": 0.6, "outcome": "No minimum was found with the guest on that site. DFT's starts ended 3 with the guest over 2.4 Å from the site."}, {"site_under_the_outermost_atoms_Å": 2.8, "the_guest_lies": "beside or over the vacancy, rather than in it", "formation_energy_eV": {"rev-vdW-DF2": 4.67, "RPBE": 5.36, "BEEF-vdW": 5.25, "r²SCAN+rVV10": 5.29, "range": "0.69 eV, 13% of their mean size", "signs": "agree"}, "energy_over_that_at_4.6_Å_eV": {"rev-vdW-DF2": -0.3, "RPBE": -0.18, "BEEF-vdW": -0.2, "r²SCAN+rVV10": -0.12, "range": "0.18 eV, 90% of their mean size", "signs": "agree"}, "in_rev-vdW-DF2": {"move_off_the_site_Å": 1.0, "height_over_the_clean_face's_outermost_atoms_Å": -1.88, "nearest_neighbours_Å": {"Si": [2.38, 2.68, 2.89, 2.89], "Ti": [2.39, 2.72]}, "bader_charge_e": -0.77, "largest_move_of_a_film_atom_Å": 1.16, "it_and_its_neighbours_Å": "Cl 0.00 0.00 -1.88; Si -0.84 -2.20 -2.22; Ti -0.14 1.58 -0.10; Si 1.18 2.36 -2.34; Ti 1.82 -2.00 -2.19; Si 1.67 -0.60 0.40; Si -1.53 2.41 -2.36"}}, {"site_under_the_outermost_atoms_Å": 4.6, "the_guest_lies": "beside or over the vacancy, rather than in it", "formation_energy_eV": {"rev-vdW-DF2": 4.97, "RPBE": 5.54, "BEEF-vdW": 5.45, "r²SCAN+rVV10": 5.42, "range": "0.57 eV, 11% of their mean size", "signs": "agree"}, "in_rev-vdW-DF2": {"move_off_the_site_Å": 1.12, "height_over_the_clean_face's_outermost_atoms_Å": -3.72, "nearest_neighbours_Å": {"Si": [2.49, 2.5, 2.58, 2.83, 2.86, 2.92], "Ti": [2.49]}, "bader_charge_e": -0.77, "largest_move_of_a_film_atom_Å": 1.26, "it_and_its_neighbours_Å": "Cl 0.00 0.00 -3.72; Si 0.02 2.34 -2.88; Ti 0.60 -2.21 -2.75; Si -0.79 -1.72 -5.36; Si -2.39 0.53 -4.53; Si 2.17 -0.26 -1.92; Si -1.34 -0.87 -1.35; Si 1.95 -1.61 -5.19"}}], "doubts": ["Some of these results are doubtful; see the notes after them."], "notes_on_the_results": {"doubts": ["The state at 0.0 Å isn't the lowest that was found. A structure with the guest over 2.4 Å from the site lies 0.80 eV lower, in rev-vdW-DF2 on the structures' mesh, and such structures weren't sought for themselves.", "The state at 2.8 Å isn't the lowest that was found. A structure with one of the film's atoms moved by over 1.5 Å lies 2.21 eV lower, in rev-vdW-DF2 on the structures' mesh, and such structures weren't sought for themselves.", "The state at 4.6 Å has one of the film's atoms 1.3 Å off its site, so its energy includes that rearrangement.", "The state at 4.6 Å isn't the lowest that was found. A structure with one of the film's atoms moved by over 1.5 Å lies 0.20 eV lower, in rev-vdW-DF2 on the structures' mesh, and such structures weren't sought for themselves."]}, "run_times": ["rev-vdW-DF2 single points on a crystal at several volumes in VASP, 2 runs (2 to 6 atoms): 539 to 784 s each on 16 vCPUs (AMD EPYC).", "RPBE single points on a crystal at several volumes in VASP, 2 runs (2 to 6 atoms): 63 to 281 s each on 16 vCPUs (AMD EPYC).", "BEEF-vdW single points on a crystal at several volumes in VASP, 2 runs (2 to 6 atoms): 542 to 917 s each on 16 vCPUs (AMD EPYC).", "r²SCAN+rVV10 single points on a crystal at several volumes in VASP, 2 runs (2 to 6 atoms): 160 to 1,004 s each on 16 vCPUs (AMD EPYC).", "a search with the learned potential PET-MAD, 5 runs (60 atoms): 58 to 81 s each on 16 vCPUs (AMD EPYC).", "rev-vdW-DF2 relaxation of a slab in VASP, with the learned potential PET-MAD choosing the steps, 14 runs (60 atoms): 669 to 2,848 s each on 16 vCPUs (AMD EPYC, Intel Xeon).", "rev-vdW-DF2 single point on a slab in VASP, with Bader's charges by critic2, 4 runs (60 atoms): 597 to 1,386 s each on 16 vCPUs (AMD EPYC, Intel Xeon).", "RPBE, BEEF-vdW and r²SCAN+rVV10 single points on a slab in VASP, 4 runs (60 atoms): 1,959 to 4,218 s each on 16 vCPUs (AMD EPYC, Intel Xeon).", "rev-vdW-DF2 test for spin in VASP, 4 runs (60 atoms): 1,109 to 1,972 s each on 16 vCPUs (AMD EPYC, Intel Xeon).", "rev-vdW-DF2 relaxation of a molecule, and its single points in four functionals, in VASP, 2 runs (2 atoms): 132 to 182 s each on 16 vCPUs (AMD EPYC)."]}